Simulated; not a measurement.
{"formula": "C26H19N3O6", "space_group": "C2", "property": "orbital make-up of the electronic states", "method": {"name": "r²SCAN+rVV10, with Löwdin's projections of the states", "program": "our DFT code", "known_error": "In our tests on 61 crystals, our DFT code and VASP agreed within 0.05 eV on a centre and 1 point on a share nine times in ten, but another choice of orbitals often changes a share by 10 to 60% of itself, and typically moves a centre by 0.1 eV, or by 0.3 for an early metal's d and 0.7 for a metal's p."}, "notes": ["Our DFT code projects the states on free atoms' orbitals, made orthogonal by Löwdin's method, and our own script averages over energy, so counts and shares are approximate.", "A shell's centre is the mean energy of the middle 80% of its filled states, over all its element's atoms, and its marks are the means around their 10% and 90% points. Its count includes its share of the bonds, so a formally empty shell has one too.", "Energies are from the valence-band top, and states are counted down to −12 eV. A shell may have gaps between its marks, so its centre is a mean and needn't be a level. Weight in a distant band can pull a mark far out, and the centre too.", "The shares of the highest filled and the lowest empty state are means over any states that are degenerate with them. Those within 0.3 eV can differ, since a flatter band nearby can outweigh that state.", "The rest of the states lies in shells that aren't named, such as most elements' outer s, or in no orbital, as between the atoms.", "The remaining notes are on the crystal's structure and ground state.", "In a crystal of molecules, the gap in r²SCAN+rVV10 was typically 35 to 45% narrower than by G₀W₀ in our tests."], "caution": "Some of these results are doubtful; see the notes after them.", "values": {"filled_shells": {"C 2p": {"electrons_per_atom": 2.7, "centre_eV": -4.9, "lower_mark_eV": -9.7, "upper_mark_eV": -1.1}, "H 1s": {"electrons_per_atom": 0.7, "centre_eV": -5.84, "lower_mark_eV": -10.1, "upper_mark_eV": -3.1}, "O 2p": {"electrons_per_atom": 4.7, "centre_eV": -3.43, "lower_mark_eV": -7.4, "upper_mark_eV": -0.6}, "N 2p": {"electrons_per_atom": 3.6, "centre_eV": -4.71, "lower_mark_eV": -10.7, "upper_mark_eV": -0.9}}, "shares_within_0.3_eV_of_the_valence_band_top_percent": {"C 2p": 79, "N 2p": 13, "O 2p": 8, "the rest": 1}, "shares_within_0.3_eV_of_the_conduction_band_bottom_percent": {"C 2p": 70, "O 2p": 28, "the rest": 2}, "shares_of_the_highest_filled_state_percent": {"C 2p": 83, "N 2p": 12, "O 2p": 4, "the rest": 1}, "shares_of_the_lowest_empty_state_percent": {"C 2p": 70, "O 2p": 28, "the rest": 2}}, "structure": {"cell": {"a": 23.417, "b": 12.637, "c": 3.639, "beta": 96.24}, "sites": [["C", "2a", 0, 0, 0], ["C", "2a", 0, 0.2188, 0], ["C", "4c", 0.0274, 0.5263, 0.941], ["C", "4c", 0.0273, 0.7141, 0.9411], ["C", "4c", 0.0451, 0.8251, 0.8937], ["C", "4c", 0.0472, 0.0539, 0.173], ["C", "4c", 0.0471, 0.164, 0.1717], ["C", "4c", 0.0556, 0.621, 0.8808], ["C", "4c", 0.0975, 0.2208, 0.3645], ["C", "4c", 0.1981, 0.5155, 0.5934], ["C", "4c", 0.2083, 0.9958, 0.0826], ["C", "4c", 0.222, 0.8912, 0.0151], ["C", "4c", 0.2239, 0.3541, 0.8534], ["C", "4c", 0.251, 0.5592, 0.7168], ["H", "2a", 0, 0.3042, 0], ["H", "4c", 0.0484, 0.4518, 0.8968], ["H", "4c", 0.0832, 0.0114, 0.3148], ["H", "4c", 0.0981, 0.6218, 0.7884], ["H", "4c", 0.1295, 0.3603, 0.4871], ["H", "4c", 0.1655, 0.561, 0.4268], ["H", "4c", 0.1668, 0.0281, 0.9794], ["H", "4c", 0.1911, 0.8398, 0.8615], ["H", "4c", 0.2104, 0.2732, 0.8954], ["H", "4c", 0.239, 0.14, 0.3513], ["O", "4c", 0.0881, 0.8584, 0.7771], ["O", "4c", 0.0923, 0.3247, 0.354], ["O", "4c", 0.139, 0.1741, 0.5195], ["N", "2a", 0, 0.8879, 0], ["N", "4c", 0.1846, 0.4152, 0.6615]], "relaxed_in": "r²SCAN+rVV10", "starting_structure": "a measured one from the Crystallography Open Database"}, "ground_state": {"method": "r²SCAN+rVV10", "program": "our DFT code", "energy_above_hull_meV_per_atom": 211, "magnetic_order": "none"}, "notes_on_the_results": {"notes": ["What a shell has below the lowest energy that is counted, as in the 2s bands of N, O and F, is left out, so its count can be short. That limit may run through a band here, so the marks and centres of H 1s and N 2p may depend on it.", "The remaining notes are on the crystal's structure and ground state.", "Its volume ends 7% smaller than in the measured structure from which it began. The calculation leaves out thermal and zero-point expansion."]}, "run_times": {"this_property": ["Our DFT code, r²SCAN+rVV10 single point with density of states (54 atoms, 63 k-points, 375-point k-mesh for the density of states): 2.5 min on 16 vCPUs (AMD EPYC)."]}}